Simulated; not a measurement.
{"material": "P2₁/c MoO₂(010) on P6₃/mmc Ru(0001)", "family": "joints between two conductors", "design": {"substrate": "Ru", "film": "MoO2", "fit": 1}, "method": "One abrupt interface between two stoichiometric slabs in vacuum, at 0 K, with the film strained to the substrate. Indices are on the axes of each space group's standard setting. Each crystal was relaxed beforehand in r²SCAN+rVV10 in VASP. The learned potential PET-MAD ranked its faces and endings, and with D3 chose the arrangement, and but for magnetic metals and some other magnets set the film's thinning and inner displacements and each slab's far face, which DFT holds as they are. r²SCAN+rVV10 in our DFT code (PAW, 480 eV, dipole correction) relaxed up to 6 Å on each side of the interface, and the same atoms of each slab alone, for up to three pairs of endings. The values are those of the pair with the highest work of separation less the cost of its two cuts, which is the potential's less what the bare slabs gain in DFT.", "check_against_measurements": {"summary": "The works were compared with published values for 30 pairs. The 6 pairs of solid elements, whose values rest on estimated surface energies, were 0.27 J/m² off (root mean square), but the 24 of a metal on a carbide, nitride or boride, mostly measured as liquid drops and then raised by 28% (the median by which the solid metals' calculated surface energies exceed their liquids' measured surface tensions), were 1.3 J/m² too high on average, and their differences hardly beat predicting none (1.15 against 1.26 J/m²). The work functions of 41 faces, nearly all of elements, were 0.31 eV off, and 0.11 eV too low on average. Works between other compounds, and the distance, are unchecked. About a fifth of the library was added after this comparison: most of its magnets, ordered alloys and semimetals, every crystal of over 24 atoms, and those with Pr, Nd or a noble gas.", "properties": {"work of separation": {"bar": "missed, with an error in a change of 1.18 J/m², against a bar of 0.45 and 1.44 for predicting no change", "least_change_taken_as_resolved": "1.45 J/m²"}, "contact potential": {"bar": "missed, with an error in a change of 0.41 eV, against a bar of 0.30 and 0.82 for predicting no change", "least_change_taken_as_resolved": "0.45 eV"}}}, "warnings": ["MoO₂ is taken to have no magnetic order, and so has no spin here, whether or not r²SCAN would give it a moment.", "Nothing tests how far the two crystals would react in time, or whether this interface could be grown. Other faces, endings or oxygen contents can give very different values."], "substrate": {"formula": "Ru", "space_group": "P6_3/mmc", "lattice_lengths_A": [2.699, 2.699, 4.267], "face": "(0001)", "cells_in_the_ending": 1, "outer_planes_before_relaxing": "Ru, Ru at 2.1 Å", "bare_work_function_eV": 5.14}, "film": {"formula": "MoO2", "space_group": "P2_1/c", "lattice_lengths_A": [5.534, 4.865, 5.636], "face": "(010)", "cells_in_the_ending": 1, "outer_planes_before_relaxing": "O₂, Mo₂ at 1.1 Å, O₂ at 2.1 Å, O₂ at 2.5 Å", "on_the_relaxed_bare_face": "each element's outermost atom lies at a depth of 0.0 Å for O and 1.3 Å for Mo", "note": "The lattice lengths are the unstrained crystal's, and the bare levels the strained film's.", "bare_work_function_eV": 6.21}, "fit": "1 cell of MoO₂(010) on 4 of Ru(0001), with [001] along [11-20], in 25.2 Å² and 54 atoms; the film is strained by −2.2% and −4.3% in the plane and +3.9% along its normal", "values": {"work_of_separation_J_per_m2": 2.53, "shortest_distance_across_A": 1.99, "contact_potential_eV": 1.07}, "standard_errors": {}, "definitions": {"work_of_separation_J_per_m2": "The energy to part the interface into two relaxed slabs, with the film still strained.", "shortest_distance_across_A": "The shortest distance between an atom of the substrate and one of the film.", "contact_potential_eV": "The film's work function less the substrate's, on the bare faces that join."}, "search": ["the learned potential PET-MAD, with D3's dispersion, relaxed 32 placings, and has a work of separation of 2.17 J/m² for this one", "Ru ends, before relaxing and in one cell of its face, in Ru, Ru at 2.1 Å", "MoO₂ ends, before relaxing and in one cell of its face, in O₂, Mo₂ at 1.1 Å, O₂ at 2.1 Å, O₂ at 2.5 Å"], "other_endings": [], "bonding": "shortest distance across 1.99 Å (O–Ru, the film's atom first); contacts within 1.17 times their covalent radii and 0.7 Å of both atoms' shortest: O–Ru 11.9 per nm² at 1.99–2.43 Å, Mo–Ru 11.9 per nm² at 2.64–3.06 Å", "structure": {"cell_A": [[5.398, 0.0, 0.0], [-2.699, 4.675, 0.0], [0.0, 0.0, 38.4]], "symbols": "Ru Ru Ru Ru Ru Ru Ru Ru Ru Ru Ru Ru Ru Ru Ru Ru Ru Ru Ru Ru Ru Ru Ru Ru O O Mo Mo O O O O Mo Mo O O O O Mo Mo O O O O Mo Mo O O O O Mo Mo O O", "substrate_atoms": 24, "positions_from_the_learned_potential_A": [[0.0, 1.56, 7.02], [1.35, 0.78, 9.07], [-0.0, 1.56, 11.22], [1.35, 0.78, 13.33], [0.0, 1.55, 15.49], [1.31, 0.82, 17.51], [-1.35, 3.89, 7.02], [0.0, 3.12, 9.07], [-1.35, 3.89, 11.22], [0.0, 3.11, 13.34], [-1.34, 3.89, 15.46], [0.01, 3.1, 17.63], [2.7, 1.56, 7.02], [4.05, 0.78, 9.07], [2.7, 1.56, 11.22], [4.05, 0.78, 13.34], [2.71, 1.55, 15.47], [4.06, 0.75, 17.68], [1.35, 3.89, 7.02], [2.7, 3.12, 9.07], [1.35, 3.89, 11.22], [2.7, 3.12, 13.33], [1.35, 3.89, 15.49], [2.66, 3.14, 17.52], [0.43, 2.79, 31.38], [4.82, 0.3, 31.14], [0.92, 4.0, 30.0], [-0.27, 1.76, 29.94], [3.4, 1.15, 29.17], [-0.77, 3.48, 29.1], [1.99, 3.46, 28.59], [0.78, 1.12, 28.53], [2.44, 1.84, 27.51], [-1.83, 3.99, 27.45], [2.54, 0.03, 26.58], [4.03, 2.36, 26.46], [1.31, 2.36, 26.06], [5.22, 0.04, 25.98], [0.87, 3.99, 25.02], [-0.24, 1.82, 24.95], [3.47, 1.11, 24.07], [-0.73, 3.47, 23.99], [1.99, 3.46, 23.52], [0.78, 1.11, 23.42], [2.47, 1.81, 22.51], [-1.82, 3.98, 22.45], [-0.1, 4.66, 21.6], [-1.28, 2.31, 21.56], [1.37, 2.33, 20.93], [5.27, 0.01, 20.87], [0.89, 4.0, 19.97], [-0.28, 1.83, 19.92], [3.24, 1.23, 19.41], [-1.0, 3.62, 19.26]], "relaxed_positions_A": [[0.0, 1.56, 7.02], [1.35, 0.78, 9.07], [-0.0, 1.56, 11.22], [1.34, 0.79, 13.33], [0.02, 1.54, 15.48], [1.33, 0.79, 17.53], [-1.35, 3.89, 7.02], [0.0, 3.12, 9.07], [-1.35, 3.89, 11.22], [-0.01, 3.12, 13.35], [-1.35, 3.89, 15.46], [0.05, 3.09, 17.6], [2.7, 1.56, 7.02], [4.05, 0.78, 9.07], [2.7, 1.56, 11.22], [4.04, 0.78, 13.35], [2.7, 1.55, 15.48], [4.08, 0.74, 17.64], [1.35, 3.89, 7.02], [2.7, 3.12, 9.07], [1.35, 3.89, 11.22], [2.69, 3.12, 13.33], [1.38, 3.88, 15.47], [2.68, 3.11, 17.53], [0.4, 2.82, 31.36], [4.79, 0.33, 31.11], [0.89, 4.02, 29.98], [-0.3, 1.79, 29.91], [3.37, 1.18, 29.14], [-0.8, 3.51, 29.07], [1.96, 3.49, 28.57], [0.76, 1.15, 28.51], [2.41, 1.87, 27.49], [-1.86, 4.02, 27.43], [2.51, 0.06, 26.55], [4.0, 2.39, 26.44], [1.28, 2.39, 26.04], [5.19, 0.06, 25.95], [0.84, 4.02, 24.99], [-0.26, 1.85, 24.93], [3.45, 1.14, 24.04], [-0.76, 3.5, 23.96], [1.95, 3.49, 23.48], [0.76, 1.14, 23.4], [2.43, 1.85, 22.48], [-1.85, 4.0, 22.41], [-0.14, 4.71, 21.58], [-1.29, 2.32, 21.54], [1.35, 2.36, 20.9], [5.25, 0.02, 20.86], [0.86, 4.04, 19.96], [-0.31, 1.84, 19.9], [3.21, 1.26, 19.35], [-1.02, 3.64, 19.2]], "largest_force_eV_per_A": 0.05}, "run_times": ["structure search with the learned potential PET-MAD and D3 (54 atoms): 126 s on 16 vCPUs (AMD EPYC).", "r²SCAN+rVV10 relaxation of a slab in our DFT code, 3 runs (24 to 54 atoms): 44 to 160 s each on 16 vCPUs (AMD EPYC).", "r²SCAN+rVV10 single point of a slab in our DFT code, 3 runs (24 to 54 atoms): 28 to 114 s each on 16 vCPUs (AMD EPYC)."]}